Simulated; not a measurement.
{"formula": "Th(HSO4)2(SO4)", "space_group": "P-1", "property": "electric field gradients and quadrupole couplings", "method": {"name": "r²SCAN", "program": "dft", "known_error": "In our tests on 74 crystals, 83 quadrupole couplings of various elements lay typically 10% from the measured ones, and within 25% four times in five, though small ones can be far off."}, "notes": ["The gradients are for atoms at rest. Vzz is the tensor's principal value of largest size. A coupling is the size of eQVzz/h, for the isotope's tabulated quadrupole moment Q (Stone, IAEA, INDC(NDS)-0833, 2021). A site's number counts its element's sites in the structure's order.", "Spin–orbit coupling is left out, which can move the gradients at and beside Th. In our tests it moved some heavy elements' by next to nothing, and Bi's in Bi₂Se₃ by over half.", "We haven't compared a gradient at Th with measurement, so the known error doesn't cover it.", "Our tests had no ²H. Where water or a CH₃, NH₃ or NH₄ group turns, a measured coupling is an average, and can be far smaller.", "The remaining notes are on the crystal's structure and ground state.", "The gap in r²SCAN is typically 20 to 30% too narrow, by our tests.", "With spin–orbit coupling a gap in r²SCAN is usually too narrow, so it needn't be nearer the real one than the gap without."], "caution": "Some of these results are doubtful; see the notes after them.", "values": {"sites": {"Th": {"Vzz_1e21_V_per_m2": -11.8, "asymmetry": 0.62, "isotope": "229Th", "quadrupole_coupling_size_MHz": 885, "highest_NQR_line_MHz": 249}, "H1": {"Vzz_1e21_V_per_m2": 3.66, "asymmetry": 0.12, "isotope": "2H", "quadrupole_coupling_size_MHz": 0.253, "highest_NQR_line_MHz": 0.197}, "H2": {"Vzz_1e21_V_per_m2": 1.97, "asymmetry": 0.17, "isotope": "2H", "quadrupole_coupling_size_MHz": 0.136, "highest_NQR_line_MHz": 0.108}, "S1": {"Vzz_1e21_V_per_m2": 2.66, "asymmetry": 0.2, "isotope": "33S", "quadrupole_coupling_size_MHz": 4.46, "highest_NQR_line_MHz": 2.25}, "S2": {"Vzz_1e21_V_per_m2": 3.67, "asymmetry": 0.19, "isotope": "33S", "quadrupole_coupling_size_MHz": 6.15, "highest_NQR_line_MHz": 3.1}, "S3": {"Vzz_1e21_V_per_m2": -2.25, "asymmetry": 0.5, "isotope": "33S", "quadrupole_coupling_size_MHz": 3.77, "highest_NQR_line_MHz": 1.96}, "O1": {"Vzz_1e21_V_per_m2": 13.9, "asymmetry": 0.23, "Vzz_axis": "towards a neighbouring S", "isotope": "17O", "quadrupole_coupling_size_MHz": 8.59, "highest_NQR_line_MHz": 2.55}, "O2": {"Vzz_1e21_V_per_m2": 14.1, "asymmetry": 0.14, "Vzz_axis": "towards a neighbouring S", "isotope": "17O", "quadrupole_coupling_size_MHz": 8.71, "highest_NQR_line_MHz": 2.6}, "O3": {"Vzz_1e21_V_per_m2": 14.3, "asymmetry": 0.09, "Vzz_axis": "towards a neighbouring S", "isotope": "17O", "quadrupole_coupling_size_MHz": 8.87, "highest_NQR_line_MHz": 2.66}, "O4": {"Vzz_1e21_V_per_m2": 14.4, "asymmetry": 0.02, "Vzz_axis": "towards a neighbouring S", "isotope": "17O", "quadrupole_coupling_size_MHz": 8.88, "highest_NQR_line_MHz": 2.66}, "O5": {"Vzz_1e21_V_per_m2": 15.8, "asymmetry": 0.91, "Vzz_axis": "at 43° to the line to its nearest atom, an H", "isotope": "17O", "quadrupole_coupling_size_MHz": 9.77, "highest_NQR_line_MHz": 2.62}, "O6": {"Vzz_1e21_V_per_m2": 14.9, "asymmetry": 0.8, "Vzz_axis": "at 51° to the line to its nearest atom, an H", "isotope": "17O", "quadrupole_coupling_size_MHz": 9.21, "highest_NQR_line_MHz": 2.52}, "O7": {"Vzz_1e21_V_per_m2": 14.0, "asymmetry": 0.16, "Vzz_axis": "towards a neighbouring S", "isotope": "17O", "quadrupole_coupling_size_MHz": 8.64, "highest_NQR_line_MHz": 2.58}, "O8": {"Vzz_1e21_V_per_m2": 13.9, "asymmetry": 0.13, "Vzz_axis": "towards a neighbouring S", "isotope": "17O", "quadrupole_coupling_size_MHz": 8.63, "highest_NQR_line_MHz": 2.58}, "O9": {"Vzz_1e21_V_per_m2": 13.3, "asymmetry": 0.19, "Vzz_axis": "towards a neighbouring S", "isotope": "17O", "quadrupole_coupling_size_MHz": 8.26, "highest_NQR_line_MHz": 2.46}, "O10": {"Vzz_1e21_V_per_m2": 14.1, "asymmetry": 0.12, "Vzz_axis": "towards a neighbouring S", "isotope": "17O", "quadrupole_coupling_size_MHz": 8.71, "highest_NQR_line_MHz": 2.6}, "O11": {"Vzz_1e21_V_per_m2": 13.9, "asymmetry": 0.16, "Vzz_axis": "towards a neighbouring S", "isotope": "17O", "quadrupole_coupling_size_MHz": 8.59, "highest_NQR_line_MHz": 2.57}, "O12": {"Vzz_1e21_V_per_m2": 14.3, "asymmetry": 0.08, "Vzz_axis": "towards a neighbouring S", "isotope": "17O", "quadrupole_coupling_size_MHz": 8.84, "highest_NQR_line_MHz": 2.65}}}, "structure": {"cell": {"a": 5.785, "b": 9.04, "c": 9.58, "alpha": 65.08, "beta": 87.75, "gamma": 88.82}, "sites": [["Th", "2i", 0.2461, 0.3244, 0.3239], ["H", "2i", 0.1313, 0.7747, 0.0935], ["H", "2i", 0.4503, 0.1785, 0.7717], ["S", "2i", 0.2501, 0.398, 0.6881], ["S", "2i", 0.2546, 0.6951, 0.925], ["S", "2i", 0.2632, 0.8765, 0.4084], ["O", "2i", 0.0168, 0.4292, 0.7357], ["O", "2i", 0.0593, 0.7109, 0.8282], ["O", "2i", 0.0722, 0.7675, 0.4995], ["O", "2i", 0.1974, 0.0448, 0.379], ["O", "2i", 0.2205, 0.8207, 0.9958], ["O", "2i", 0.286, 0.2155, 0.7887], ["O", "2i", 0.2698, 0.5329, 0.049], ["O", "2i", 0.2691, 0.4294, 0.5261], ["O", "2i", 0.3054, 0.8594, 0.2646], ["O", "2i", 0.4242, 0.4888, 0.7267], ["O", "2i", 0.4682, 0.7499, 0.8328], ["O", "2i", 0.4748, 0.8301, 0.5003]], "relaxed_in": "r²SCAN", "starting_structure": "a calculated one from the Materials Project"}, "ground_state": {"method": "r²SCAN", "program": "dft", "energy_above_hull_meV_per_atom": 0, "magnetic_order": "none"}, "notes_on_the_results": {"notes": ["By Löwdin's projections, O4's p orbital along the axis of Vzz holds 1.43 electrons, and the two across it 1.78 each on average; O5's p orbital along the axis of Vzz holds 1.37 electrons, and the two across it 1.79 each on average; O6's p orbital along the axis of Vzz holds 1.38 electrons, and the two across it 1.79 each on average. These counts move charge from anions to cations, so they compare only between sites with like neighbours, and to about 0.03 electron. In our tests such counts followed large changes of a gradient, but not always those of about 10%.", "Where the asymmetry is near 1, Vzz's sign and axis say little."]}, "run_times": {"this_property": ["r²SCAN single point with electric field gradients (36 atoms, 96 k-points): 19 s on 16 vCPUs (AMD EPYC).", "r²SCAN single point (36 atoms, 96 k-points): 26 s on 16 vCPUs (AMD EPYC).", "Together these used 12 vCPU-minutes."]}}